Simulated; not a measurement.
{"formula": "PbB2O3F2", "space_group": "P31m", "property": "electric field gradients and quadrupole couplings", "method": {"name": "r²SCAN", "program": "dft", "known_error": "In our tests on 74 crystals, 83 quadrupole couplings of various elements lay typically 10% from the measured ones, and within 25% four times in five, though small ones can be far off."}, "notes": ["The gradients are for atoms at rest. Vzz is the tensor's principal value of largest size. A coupling is the size of eQVzz/h, for the isotope's tabulated quadrupole moment Q (Stone, IAEA, INDC(NDS)-0833, 2021).", "Spin–orbit coupling is left out, which can move the gradients at and beside Pb. In our tests it moved some heavy elements' by next to nothing, and Bi's in Bi₂Se₃ by over half.", "We haven't compared a gradient at Pb with measurement, so the known error doesn't cover it.", "The remaining notes are on the crystal's structure and ground state.", "The gap in r²SCAN is typically 20 to 30% too narrow, by our tests.", "With spin–orbit coupling a gap in r²SCAN is usually too narrow, so it needn't be nearer the real one than the gap without."], "caution": "Some of these results are doubtful; see the notes after them.", "structure": {"cell": {"a": 4.527, "c": 4.716}, "sites": [["Pb", "1a", 0, 0, 0], ["B", "2b", "1/3", "2/3", 0.4364], ["O", "3c", 0.3998, 0, 0.3381], ["F", "2b", "1/3", "2/3", 0.7451]], "relaxed_in": "r²SCAN", "starting_structure": "a calculated one from the Open Quantum Materials Database"}, "values": {"sites": {"Pb": {"Vzz_1e21_V_per_m2": -21.5, "asymmetry": 0.0}, "B": {"Vzz_1e21_V_per_m2": 0.78, "asymmetry": 0.0, "Vzz_axis": "along c (towards a neighbouring F)", "isotope": "11B", "quadrupole_coupling_size_MHz": 0.767, "highest_NQR_line_MHz": 0.383}, "O": {"Vzz_1e21_V_per_m2": 8.68, "asymmetry": 0.99, "isotope": "17O", "quadrupole_coupling_size_MHz": 5.37, "highest_NQR_line_MHz": 1.42}, "F": {"Vzz_1e21_V_per_m2": 14.0, "asymmetry": 0.0}}}, "ground_state": {"method": "r²SCAN", "program": "dft", "energy_above_hull_meV_per_atom": 0, "magnetic_order": "none"}, "notes_on_the_results": {"notes": ["By Löwdin's projections, B's p orbital along the axis of Vzz holds 0.53 electrons, and the two across it 0.60 each on average. These counts move charge from anions to cations, so they compare only between sites with like neighbours, and to about 0.03 electron. In our tests an imbalance of under 0.2 electron followed the gradient poorly.", "Where the asymmetry is near 1, Vzz's sign and axis say little."]}, "run_times": {"this_property": ["r²SCAN single point with electric field gradients (8 atoms, 8×8×8 k-mesh): 6 s on 4 vCPUs (AMD EPYC).", "r²SCAN single point (8 atoms, 8×8×8 k-mesh): 7 s on 4 vCPUs (AMD EPYC).", "Together these used 52 vCPU-seconds."]}}